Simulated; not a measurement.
{"formula": "H2O", "space_group": "Cmc2_1", "property": "refractive index and optical absorption", "method": {"name": "r²SCAN+rVV10 by independent particles, moved to HSE06's gap, without excitons, local fields, phonons or spin–orbit coupling", "program": "dft", "known_error": "In our tests on three crystals of molecules or rare-gas atoms the refractive index was 6 to 9% too high, partly because their relaxed cells are denser than the measured ones."}, "notes": ["The onsets rest on HSE06's gap, which is too narrow in such crystals, and leave out excitons, which lower a real edge and so take back much of that error, or reverse it. In our two tests, that gap lay 0.3 and 0.4 eV above the measured edge of absorption.", "The remaining notes are on the crystal's structure and ground state.", "In a crystal of molecules, the gap in r²SCAN+rVV10 was typically 35 to 45% narrower than by G₀W₀ in our tests."], "values": {"refractive_index_at_long_wavelengths": 1.34, "electronic_permittivity": 1.79, "refractive_index_at_589_nm": 1.34, "birefringence_at_long_wavelengths": 0.002, "birefringence_at_589_nm": 0.002, "abbe_number": 83, "onset_of_direct_absorption_at_1_per_μm_eV": 7.7, "onset_above_band_gap_eV": 0.31, "onset_of_direct_absorption_at_10_per_μm_eV": 8.33, "direct_absorption_at_589_nm_per_μm": 0, "efficiency_of_an_ideal_solar_cell_0.5_μm_thick_by_direct_absorption_percent": 0.0}, "measured": ["Measured on H2O (ice I, P63/mmc): electronic permittivity 1.72 (243 K, square of optical refractive index).", "Measured on H2O (ice, P63/mmc): electronic permittivity 1.72 (optical value).", "Measured on H2O (ice, hexagonal, P63/mmc): refractive index 1.309 (at 589 nm).", "Measured on H2O (ice Ih, P63/mmc): refractive index 1.31 (273.15 K).", "Measured on H2O (ice, P63/mmc): refractive index 1.31 (at 550 nm).", "Measured on H2O (ice, P63/mmc): size of the birefringence 0.0014 (at 486 nm, 270 K).", "Measured on H2O (ice, hexagonal, P63/mmc): size of the birefringence 0.0014 (at 589 nm)."], "structure": {"cell": {"a": 4.372, "b": 7.642, "c": 7.105}, "sites": [["H", "4a", 0, 0.037, 0], ["H", "4a", 0, 0.1617, 0.179], ["H", "8b", 0.1812, 0.2354, 0.4629], ["O", "4a", 0, 0.1612, 0.0397], ["O", "4a", 0, 0.1706, 0.4169]], "relaxed_in": "r²SCAN+rVV10", "starting_structure": "a measured one, of the deuterated compound, from the Crystallography Open Database"}, "ground_state": {"method": "r²SCAN+rVV10", "program": "dft", "energy_above_hull_meV_per_atom": 0, "magnetic_order": "none"}, "notes_on_the_results": {"notes": ["Every transition is moved up by 1.35 eV, which makes the least direct gap 7.59 eV, as in HSE06. The band gap in HSE06 is 7.39 eV, and without phonons nothing is absorbed between the two.", "The transition across r²SCAN+rVV10's least direct gap, at Γ, is forbidden or nearly so: its Kane energy 2|p|²/m is under 0.01 eV. The first transition at that point whose mean Kane energy is 1 eV or more lies 0.09 eV higher.", "Some polarisation reaches 1 per μm at 7.66 eV, and at 7.76 eV all of them do, a spread of 0.09 eV. By axis, it is first reached at 7.76 eV along a, 7.70 eV along b and 7.66 eV along c.", "Up to 15 eV, the mean ε₂, smoothed by 0.1 eV, has peaks of 0.68 at 10.3 eV, 0.72 at 11.6 eV and 1.1 at 13.5 eV.", "The remaining notes are on the crystal's structure and ground state.", "Its volume ends 8% smaller than in the measured structure from which it began. The calculation leaves out thermal and zero-point expansion."]}, "run_times": {"this_property": ["HSE06 single point with band energies (12 atoms, 75 k-points, bands at 6 k-points): 9 s on 16 vCPUs (AMD EPYC).", "r²SCAN+rVV10 single point with independent-particle optics (12 atoms, 128 k-points, 64-point k-mesh for the optics, 48 bands, k·p interpolation between the k-points): 20 s on 4 vCPUs (AMD EPYC).", "r²SCAN+rVV10 single point with independent-particle optics (12 atoms, 128 k-points, 1 k-point for the optics, 22 empty bands): 11 s on 4 vCPUs (AMD EPYC).", "Together these used 4.5 vCPU-minutes."]}}